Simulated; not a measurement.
{"formula": "RbAcRhO3", "space_group": "C2/m", "property": "relaxed structure and formation energy", "method": {"name": "r²SCAN", "program": "dft", "known_error": "On oxides and halides in our tests, it missed measured formation enthalpies by 0.07 eV per atom and volumes by 1% on average."}, "notes": ["A learned potential took the relaxation's first steps, and DFT finished it. No distortion of lower symmetry was looked for, except any that an order of spins or orbitals brings, so the crystal may be unstable against one.", "The values with spin–orbit coupling rest on a further run, with no atom moved and the spins started along c. All the others leave it out.", "The hull is built from a list of measured and predicted phases of these elements, in the same method. Most of those were relaxed by a learned potential and then loosely by DFT, which in a few left the potential's cell as it was.", "In our tests the cohesive energies of 22 transition metals missed by 0.4 eV per atom on average, and a compound carries its elements' errors in proportion.", "The states at the Fermi level are averaged over about 0.1 eV.", "A label such as O1 counts that element's sites, in the structure's order.", "The formation energy is relative to bcc Rb, fcc Rh, fcc Ac and O₂ molecules.", "Our list of phases has no other structure of this formula, so none was compared.", "Actinium has no stable isotope, so this crystal is radioactive.", "Without a U, r²SCAN can turn an insulating oxide or halide with moments into a metal.", "The magnetic orders were compared without spin–orbit coupling, which is strong on Rh, and can change which is lowest.", "r²SCAN can give a metal moments that are too large, or that the real one lacks, and can choose the wrong order."], "structure": {"cell": {"a": 13.939, "b": 3.932, "c": 8.057, "beta": 106.13}, "sites": [["Rb", "4i", 0.1376, 0, 0.0611], ["Rh", "4i", 0.4928, 0, 0.7117], ["Ac", "4i", 0.1514, 0, 0.5842], ["O", "4i", 0.0076, 0, 0.2939], ["O", "4i", 0.3359, 0, 0.6275], ["O", "4i", 0.3534, 0, 0.2201]], "relaxed_in": "r²SCAN", "before_relaxation": {"source": "a calculated one from the Alexandria database", "space_group": "C2/m", "cell": {"a": 14.059, "b": 3.938, "c": 8.183, "beta": 105.77}, "sites": [["Rb", "4i", 0.1386, 0, 0.0607], ["Rh", "4i", 0.4927, 0, 0.7089], ["Ac", "4i", 0.1516, 0, 0.5825], ["O", "4i", 0.0082, 0, 0.2946], ["O", "4i", 0.3342, 0, 0.625], ["O", "4i", 0.3524, 0, 0.2235]]}}, "values": {"formation_energy_eV_per_atom": -2.119, "energy_above_hull_meV_per_atom": 28, "cohesive_energy_eV_per_atom": 5.16, "band_gap_eV": 0.0, "states_at_fermi_level_per_eV_per_atom": 0.13, "unenhanced_sommerfeld_coefficient_mJ_per_K2_per_mol_of_atoms": 0.32, "density_g_per_cm3": 7.26, "volume_Å3_per_atom": 17.67, "magnetic_order": "antiferromagnetic", "kind_of_order_is_decided_in_this_method": true, "net_moment_μB_per_formula_unit": 0.0, "formation_energy_with_spin_orbit_eV_per_atom": -2.118, "band_gap_with_spin_orbit_eV": 0.0, "states_at_fermi_level_with_spin_orbit_per_eV_per_atom": 0.15, "dimensions_of_bonding": 3, "is_polar": false, "nearest_neighbours_Å": {"Rh–O": 1.97, "Ac–O": 2.5, "Rb–O": 2.92}, "neighbours": {"Rb": "7 O at 2.92 to 3.13 Å", "Rh": "4 O (2 at 1.97, 1 at 2.06 and 1 at 2.10 Å) [RhO₄ square]", "Ac": "7 O at 2.50 to 2.66 Å", "O1": "2 Rh at 1.97 Å (177° apart), 2 Ac at 2.62 and 2.66 Å and 2 Rb at 2.95 and 3.01 Å", "O2": "1 Rh at 2.10 Å, 3 Ac (1 at 2.50 and 2 at 2.64 Å) and 2 Rb at 3.13 Å", "O3": "1 Rh at 2.06 Å, 2 Ac at 2.53 Å and 3 Rb (1 at 2.92 and 2 at 3.03 Å)"}, "shortest_distances_of_other_pairs_Å": {"Rh–Ac": 3.31, "Rh–Rh": 3.47, "Rb–Rh": 3.52, "Rb–Rb": 3.69, "Rb–Ac": 3.9, "Ac–Ac": 3.92}, "lowest_mixture_of_other_formulas": [{"formula": "Rb3Rh2O4", "space_group": "Cmcm", "share_of_atoms": 0.5, "formation_energy_eV_per_atom": -1.19, "structure_is_by_analogy": true}, {"formula": "Ac2O3", "space_group": "P-3m1", "share_of_atoms": 0.37, "formation_energy_eV_per_atom": -3.6, "structure_is_from": "the Materials Project"}, {"formula": "AcRhO3", "space_group": "Pnma", "share_of_atoms": 0.093, "formation_energy_eV_per_atom": -2.356, "structure_is_by_analogy": true}, {"formula": "Rh", "share_of_atoms": 0.037}], "energy_above_that_mixture_meV_per_atom": 28}, "notes_on_the_results": {"notes": ["Through its 4 O, Rh shares edges with 4 Ac, and corners with 2 Rh (Rh–O–Rh 177°) and 1 Ac. Through its 7 O, Ac shares edges with 4 Rh and 5 Ac, and a corner with 1 Rh. That count leaves out Rb.", "Its electrons could fill whole bands, but these overlap the next by at least 1.20 eV."]}, "run_times": {"relaxation_and_ground_state": ["The learned potential PET-MAD, first guess at the structure, which DFT may not use (12 atoms): 25 s on 4 vCPUs (Intel Xeon).", "r²SCAN single point, 2 runs (12 atoms): 39 s (144 k-points, light settings) and 74 s (60 k-points, spin-polarised) on 4 vCPUs (Intel Xeon).", "r²SCAN single point, 18 runs (spin-polarised): from 19 s (12 atoms, 144 k-points, light settings) to 4.6 min (24 atoms, 240 k-points) on 16 vCPUs, summing to 18 min.", "r²SCAN relaxation, with its SCF unconverged (12 atoms, 200 k-points, spin-polarised): 4.4 min on 16 vCPUs (Intel Xeon).", "r²SCAN relaxation, 3 runs (spin-polarised): from 2.2 min (24 atoms, 96 k-points, 7 steps) to 13 min (12 atoms, 200 k-points, 8 steps) on 16 vCPUs, summing to 27 min.", "r²SCAN single point with band energies (24 atoms, 240 k-points, bands at 176 k-points, spin-polarised): 3.0 min on 16 vCPUs (Intel Xeon).", "r²SCAN single point with density of states (24 atoms, 48 k-points, 384-point k-mesh for the density of states, spin-polarised): 2.1 min on 16 vCPUs (Intel Xeon).", "r²SCAN+SOC single point with density of states (24 atoms, 48 k-points, 384-point k-mesh for the density of states): 28 min on 16 vCPUs (Intel Xeon).", "Together these used 22 vCPU-hours."]}}